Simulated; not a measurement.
{"material": "amorphous Sb₂₇Ga₁₇Ge₆Te₅₀", "nominal_atomic_percent": {"Ga": 17.0, "Ge": 6.0, "Sb": 27.0, "Te": 50.0}, "how_its_cells_were_made": "A learned potential (a NEP) cooled 6 melts of about 100 atoms (starting temperature 1200 K) at 0.7 K/ps, under 0.3 GPa, and another, PET-MAD, annealed them. VASP, in r²SCAN+rVV10 without spin, then relaxed each glass's atoms and volume at 0 K. The melts were cooled under a load, which was chosen to bring six trial glasses near their measured densities. So fast a quench leaves more disorder than a real glass has, and the composition may really crystallise or unmix.", "cell": "Number 3 of 6. One cell's values scatter about the glass's.", "atoms_in_the_cell": {"Ga": 17, "Ge": 6, "Sb": 27, "Te": 50}, "structure": {"method": "A learned potential's quench, last relaxed in r²SCAN+rVV10 by our DFT code.", "cubic_cell_side_angstrom": 14.885, "positions_angstrom": {"Ga": [[7.49, 6.28, 1.44], [11.75, 12.66, 8.54], [13.41, 6.84, 3.42], [5.66, 1.18, 10.48], [1.29, 3.15, 6.12], [4.87, 10.17, 7.56], [8.7, 6.01, 7.99], [3.52, 2.79, 12.62], [11.01, 7.28, 0.21], [0.75, 13.11, 4.42], [11.08, 7.75, 5.4], [13.5, 10.4, 5.5], [10.08, 14.71, 6.19], [2.99, 6.75, 8.31], [7.94, 2.61, 7.79], [3.79, 4.63, 3.05], [6.2, 13.84, 7.5]], "Ge": [[1.6, 4.47, 4.14], [4.23, 14.2, 14.25], [7.79, 5.24, 4.99], [6.02, 0.1, 12.68], [9.72, 14.57, 2.2], [10.1, 5.02, 14.32]], "Sb": [[0.1, 9.37, 0.95], [4.32, 0.26, 3.72], [4.16, 11.53, 14.3], [7.57, 12.21, 3.96], [7.03, 11.33, 14.85], [5.57, 10.17, 11.35], [8.13, 12.74, 9.01], [7.58, 1.69, 14.2], [0.47, 4.1, 9.82], [13.76, 1.14, 3.57], [14.65, 1.32, 13.8], [13.43, 14.57, 1.06], [11.72, 4.98, 9.9], [13.5, 10.39, 10.84], [12.5, 3.86, 13.78], [12.21, 11.66, 14.88], [13.17, 14.44, 11.92], [8.58, 3.77, 12.31], [3.72, 11.49, 2.25], [11.13, 2.61, 11.57], [3.08, 0.89, 1.2], [10.7, 13.5, 13.13], [3.92, 7.64, 0.58], [2.21, 9.01, 3.03], [1.82, 9.32, 10.41], [7.63, 9.04, 13.12], [14.09, 0.61, 7.48]], "Te": [[13.12, 13.0, 5.06], [5.11, 12.15, 5.75], [3.11, 11.43, 9.03], [13.11, 6.09, 12.18], [14.86, 3.4, 2.29], [11.38, 9.32, 13.45], [5.68, 6.48, 3.41], [4.32, 7.92, 6.43], [2.61, 5.24, 0.75], [0.53, 7.55, 8.67], [8.26, 1.12, 9.94], [5.05, 2.92, 14.86], [3.99, 7.5, 10.77], [6.3, 10.08, 2.52], [5.25, 3.69, 10.93], [14.29, 12.1, 8.65], [7.2, 12.71, 11.98], [4.25, 0.22, 8.56], [6.2, 6.71, 13.91], [10.78, 0.89, 0.15], [1.84, 8.58, 13.74], [7.58, 0.71, 5.95], [12.31, 9.3, 3.44], [10.0, 12.08, 6.59], [10.27, 12.06, 2.37], [11.39, 0.45, 8.43], [13.63, 3.22, 6.59], [5.3, 2.82, 4.1], [2.02, 0.36, 5.55], [12.27, 9.04, 7.35], [10.84, 11.45, 10.68], [13.72, 6.75, 0.82], [0.65, 6.8, 4.91], [1.46, 4.38, 12.45], [1.32, 10.59, 5.29], [0.51, 1.27, 9.88], [10.13, 3.9, 7.22], [10.79, 1.35, 4.06], [8.48, 7.76, 5.97], [2.84, 4.02, 8.16], [6.39, 4.76, 7.42], [14.57, 12.08, 12.87], [9.2, 8.19, 1.88], [2.42, 0.25, 12.52], [8.83, 4.06, 1.55], [1.21, 13.31, 1.8], [7.15, 9.91, 8.99], [9.57, 6.76, 10.31], [7.06, 14.38, 2.11], [11.56, 5.4, 4.39]]}}, "density": {"method": "The volume that VASP's r²SCAN+rVV10 gave after the learned potential's quench.", "known_error": "It was about 4% under the measured density in 32 chalcogenide glasses and films.", "g_per_cm3": 5.68}, "thermal_conductivity": {"method": "Calculated by the harmonic theory of Allen and Feldman, in r²SCAN+rVV10 without spin, by our plane-wave PAW DFT code. That relaxed the cell's atoms again at its volume, to 0.003 eV/Å, and found its force constants by perturbation theory, at 420 eV and Γ. They were interpolated to 4×4×4 wavevectors. The long-ranged forces of the Born charges are left out in this cell, where the filled and empty levels at that k-point, which may be a defect's, lie within 0.5 eV, and the levels there are smeared by 0.05 eV. A mode's diffusivity sums its couplings to the others by the heat flux, and we gave that sum's delta function a Gaussian's standard deviation of 0.3 meV, which is four spacings of the lower half of the modes. The modes have Bose–Einstein statistics, and the structure is frozen at every temperature. Anharmonicity, the long free paths of sound waves, any electrons' heat and a film's interfaces are left out.", "known_error": "It usually reads low, and it failed its check on changes. For about 35 chalcogenide glasses and films at room temperature, it gave a median of about 0.75 of the measured value, and 0.6 to 1.15 for eight in ten. Most bulk selenides read about 0.7, as did Ge₂Sb₂Te₅, the best-measured film, while one laboratory's films and two Te-rich glasses mostly read high. It followed the changes among bulk Ge–Ga–Se glasses, but among like tellurides it did worse than assuming none. Other temperatures are unchecked, and many such glasses soften or crystallise below 600 K.", "cautions": ["Some of these results are doubtful; see the notes after them."], "at_300_k_w_per_m_k": 0.153, "along_x_y_and_z_at_300_k_w_per_m_k": [0.168, 0.133, 0.159], "by_temperature_w_per_m_k": {"100 K": 0.144, "150 K": 0.15, "200 K": 0.152, "250 K": 0.153, "300 K": 0.153, "400 K": 0.154, "500 K": 0.154, "600 K": 0.154}, "notes_on_the_results": {"cautions": ["In this cell, some interpolated modes away from Γ are imaginary, and are left out."]}}, "run_times": ["r²SCAN+rVV10 relaxation, perturbation theory and Allen–Feldman sums in our DFT code (100 atoms): 4,289 s on 16 vCPUs (AMD EPYC)."]}